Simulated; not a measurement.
{"series": "Core levels after adsorption of ZrCl4 on α-Al₂O₃(0001)", "what_changes": "how the surface is ended", "about": "These values are gathered from the members' own records, and the series may have further members that aren't given here. A pair of members is compared in the methods that have both. The methods disagree on it if two put it in opposite orders, each by more than any stated margin, and it's otherwise too close to tell if one is within that margin. Signs are counted likewise. A percentage is null where the mean size is within the margin. Agreement between methods doesn't show that they're right.", "quantities": [{"quantity": "Zr 3d5/2 binding energy from the clean face's vacuum level, in eV", "methods_and_checks": ["Plane-wave PAW DFT in VASP 6.6.1, as the difference of total energies with and without a core hole, corrected on a surface for the hole's periodic images. Each functional takes the same structure, which r²SCAN+rVV10 in our DFT code relaxed, mostly from a learned potential's proposal. Each element's binding energies are tied to one measured line, so the functionals' agreement on their size shows little, and it's their changes between members that test them. The runs have a frozen core, and on our test molecules r²SCAN's 2p shifts of Al, Si, P and S were on average 6 to 7% larger than all-electron PySCF's, by up to 0.6 eV, and some metals' were off by as large a share or more. A small shift whose initial- and final-state parts nearly cancel can be off by a larger one. A member with unlike atoms of an element gives the sort that its note names. Unless the quantity names an element, that atom can be of another element from one member to the next, as the one that binds comes first. Outside metals each face has its own zero, its vacuum level, so a change of binding energy between faces includes that of their potentials, and spectra wouldn't show it as it stands. Members can differ in their site and coverage, and their own records have the known errors."], "members": [{"member": "bare α-Al₂O₃(0001)", "note": "3d5/2 of Zr in ZrCl4, bonded to 4 Cl, and to 3 O of the surface; its own record has a doubt; its sort is unchecked against measurements. Its energy was slow to settle, probably as electrons drifted into a level that the hole pulls down, so every functional's value may include some or all of that transfer.", "r²SCAN": 187.99, "HSE06": 188.03, "PBEsol": 187.54}, {"member": "hydroxylated α-Al₂O₃(0001), with 15.3 bridging OH per nm²", "note": "3d5/2 of Zr in ZrCl4, bonded to 4 Cl, and to 3 O of the surface; its sort is unchecked against measurements", "r²SCAN": 186.49, "HSE06": 186.49, "PBEsol": 186.06}], "agreement": {"margin": 0.1, "all methods": {"on_each_member's_sign": {"agree": 2, "disagree": 0}, "on_each_pair's_order": {"agree": 1, "disagree": 0}}, "HSE06 against r²SCAN": {"on_each_member's_sign": {"agree": 2, "disagree": 0}, "on_each_pair's_order": {"agree": 1, "disagree": 0}, "mean_difference": 0.02, "mean_absolute_difference_as_percent_of_the_mean_size": 0.0, "mean_absolute_difference_in_changes_between_members_as_percent_of_their_mean_size": 2.7}, "PBEsol against r²SCAN": {"on_each_member's_sign": {"agree": 2, "disagree": 0}, "on_each_pair's_order": {"agree": 1, "disagree": 0}, "mean_difference": -0.44, "mean_absolute_difference_as_percent_of_the_mean_size": 0.2, "mean_absolute_difference_in_changes_between_members_as_percent_of_their_mean_size": 1.3}}}, {"quantity": "shift from free ZrCl4's Zr bonded to 4 Cl, in eV", "methods_and_checks": ["Plane-wave PAW DFT in VASP 6.6.1, as the difference of total energies with and without a core hole, corrected on a surface for the hole's periodic images. Each functional takes the same structure, which r²SCAN+rVV10 in our DFT code relaxed, mostly from a learned potential's proposal. Each element's binding energies are tied to one measured line, so the functionals' agreement on their size shows little, and it's their changes between members that test them. The runs have a frozen core, and on our test molecules r²SCAN's 2p shifts of Al, Si, P and S were on average 6 to 7% larger than all-electron PySCF's, by up to 0.6 eV, and some metals' were off by as large a share or more. A small shift whose initial- and final-state parts nearly cancel can be off by a larger one. A member with unlike atoms of an element gives the sort that its note names. Unless the quantity names an element, that atom can be of another element from one member to the next, as the one that binds comes first. Outside metals each face has its own zero, its vacuum level, so a change of binding energy between faces includes that of their potentials, and spectra wouldn't show it as it stands. Members can differ in their site and coverage, and their own records have the known errors."], "members": [{"member": "bare α-Al₂O₃(0001)", "note": "3d5/2 of Zr in ZrCl4, bonded to 4 Cl, and to 3 O of the surface; counted from free ZrCl4's Zr bonded to 4 Cl; its own record has a doubt; its sort is unchecked against measurements. Its energy was slow to settle, probably as electrons drifted into a level that the hole pulls down, so every functional's value may include some or all of that transfer.", "r²SCAN": -1.36, "HSE06": -1.32, "PBEsol": -1.42}, {"member": "hydroxylated α-Al₂O₃(0001), with 15.3 bridging OH per nm²", "note": "3d5/2 of Zr in ZrCl4, bonded to 4 Cl, and to 3 O of the surface; counted from free ZrCl4's Zr bonded to 4 Cl; its sort is unchecked against measurements", "r²SCAN": -2.86, "HSE06": -2.86, "PBEsol": -2.9}], "agreement": {"margin": 0.1, "all methods": {"on_each_member's_sign": {"agree": 2, "disagree": 0}, "on_each_pair's_order": {"agree": 1, "disagree": 0}}, "HSE06 against r²SCAN": {"on_each_member's_sign": {"agree": 2, "disagree": 0}, "on_each_pair's_order": {"agree": 1, "disagree": 0}, "mean_difference": 0.02, "mean_absolute_difference_as_percent_of_the_mean_size": 0.9, "mean_absolute_difference_in_changes_between_members_as_percent_of_their_mean_size": 2.7}, "PBEsol against r²SCAN": {"on_each_member's_sign": {"agree": 2, "disagree": 0}, "on_each_pair's_order": {"agree": 1, "disagree": 0}, "mean_difference": -0.05, "mean_absolute_difference_as_percent_of_the_mean_size": 2.4, "mean_absolute_difference_in_changes_between_members_as_percent_of_their_mean_size": 1.3}}}, {"quantity": "Cl 2p3/2 binding energy from the clean face's vacuum level, in eV", "methods_and_checks": ["Plane-wave PAW DFT in VASP 6.6.1, as the difference of total energies with and without a core hole, corrected on a surface for the hole's periodic images. Each functional takes the same structure, which r²SCAN+rVV10 in our DFT code relaxed, mostly from a learned potential's proposal. Each element's binding energies are tied to one measured line, so the functionals' agreement on their size shows little, and it's their changes between members that test them. The runs have a frozen core, and on our test molecules r²SCAN's 2p shifts of Al, Si, P and S were on average 6 to 7% larger than all-electron PySCF's, by up to 0.6 eV, and some metals' were off by as large a share or more. A small shift whose initial- and final-state parts nearly cancel can be off by a larger one. A member with unlike atoms of an element gives the sort that its note names. Unless the quantity names an element, that atom can be of another element from one member to the next, as the one that binds comes first. Outside metals each face has its own zero, its vacuum level, so a change of binding energy between faces includes that of their potentials, and spectra wouldn't show it as it stands. Members can differ in their site and coverage, and their own records have the known errors."], "members": [{"member": "bare α-Al₂O₃(0001)", "note": "2p3/2 of Cl in ZrCl4, bonded to Zr, and to Al of the surface; the mean of 2 at 204.59 and 1 at 205.09 in r²SCAN; its sort is unchecked against measurements", "r²SCAN": 204.76, "HSE06": 204.77, "PBEsol": 204.75}, {"member": "hydroxylated α-Al₂O₃(0001), with 15.3 bridging OH per nm²", "note": "2p3/2 of Cl in ZrCl4, bonded to Zr; its sort is unchecked against measurements", "r²SCAN": 202.09, "HSE06": 202.07, "PBEsol": 202.16}], "agreement": {"margin": 0.1, "all methods": {"on_each_member's_sign": {"agree": 2, "disagree": 0}, "on_each_pair's_order": {"agree": 1, "disagree": 0}}, "HSE06 against r²SCAN": {"on_each_member's_sign": {"agree": 2, "disagree": 0}, "on_each_pair's_order": {"agree": 1, "disagree": 0}, "mean_difference": -0.005, "mean_absolute_difference_as_percent_of_the_mean_size": 0.0, "mean_absolute_difference_in_changes_between_members_as_percent_of_their_mean_size": 1.1}, "PBEsol against r²SCAN": {"on_each_member's_sign": {"agree": 2, "disagree": 0}, "on_each_pair's_order": {"agree": 1, "disagree": 0}, "mean_difference": 0.03, "mean_absolute_difference_as_percent_of_the_mean_size": 0.0, "mean_absolute_difference_in_changes_between_members_as_percent_of_their_mean_size": 3.0}}}, {"quantity": "shift from free ZrCl4's Cl bonded to Zr, in eV", "methods_and_checks": ["Plane-wave PAW DFT in VASP 6.6.1, as the difference of total energies with and without a core hole, corrected on a surface for the hole's periodic images. Each functional takes the same structure, which r²SCAN+rVV10 in our DFT code relaxed, mostly from a learned potential's proposal. Each element's binding energies are tied to one measured line, so the functionals' agreement on their size shows little, and it's their changes between members that test them. The runs have a frozen core, and on our test molecules r²SCAN's 2p shifts of Al, Si, P and S were on average 6 to 7% larger than all-electron PySCF's, by up to 0.6 eV, and some metals' were off by as large a share or more. A small shift whose initial- and final-state parts nearly cancel can be off by a larger one. A member with unlike atoms of an element gives the sort that its note names. Unless the quantity names an element, that atom can be of another element from one member to the next, as the one that binds comes first. Outside metals each face has its own zero, its vacuum level, so a change of binding energy between faces includes that of their potentials, and spectra wouldn't show it as it stands. Members can differ in their site and coverage, and their own records have the known errors."], "members": [{"member": "bare α-Al₂O₃(0001)", "note": "2p3/2 of Cl in ZrCl4, bonded to Zr, and to Al of the surface; the mean of 2 at -1.41 and 1 at -0.91 in r²SCAN; counted from free ZrCl4's Cl bonded to Zr; its sort is unchecked against measurements", "r²SCAN": -1.24, "HSE06": -1.25, "PBEsol": -1.26}, {"member": "hydroxylated α-Al₂O₃(0001), with 15.3 bridging OH per nm²", "note": "2p3/2 of Cl in ZrCl4, bonded to Zr; counted from free ZrCl4's Cl bonded to Zr; its sort is unchecked against measurements", "r²SCAN": -3.91, "HSE06": -3.96, "PBEsol": -3.84}], "agreement": {"margin": 0.1, "all methods": {"on_each_member's_sign": {"agree": 2, "disagree": 0}, "on_each_pair's_order": {"agree": 1, "disagree": 0}}, "HSE06 against r²SCAN": {"on_each_member's_sign": {"agree": 2, "disagree": 0}, "on_each_pair's_order": {"agree": 1, "disagree": 0}, "mean_difference": -0.03, "mean_absolute_difference_as_percent_of_the_mean_size": 1.2, "mean_absolute_difference_in_changes_between_members_as_percent_of_their_mean_size": 1.5}, "PBEsol against r²SCAN": {"on_each_member's_sign": {"agree": 2, "disagree": 0}, "on_each_pair's_order": {"agree": 1, "disagree": 0}, "mean_difference": 0.025, "mean_absolute_difference_as_percent_of_the_mean_size": 1.7, "mean_absolute_difference_in_changes_between_members_as_percent_of_their_mean_size": 3.4}}}, {"quantity": "shift from the substrate's own line, of a surface atom that the species has changed, in eV", "methods_and_checks": ["Plane-wave PAW DFT in VASP 6.6.1, as the difference of total energies with and without a core hole, corrected on a surface for the hole's periodic images. Each functional takes the same structure, which r²SCAN+rVV10 in our DFT code relaxed, mostly from a learned potential's proposal. Each element's binding energies are tied to one measured line, so the functionals' agreement on their size shows little, and it's their changes between members that test them. The runs have a frozen core, and on our test molecules r²SCAN's 2p shifts of Al, Si, P and S were on average 6 to 7% larger than all-electron PySCF's, by up to 0.6 eV, and some metals' were off by as large a share or more. A small shift whose initial- and final-state parts nearly cancel can be off by a larger one. A member with unlike atoms of an element gives the sort that its note names. Unless the quantity names an element, that atom can be of another element from one member to the next, as the one that binds comes first. Outside metals each face has its own zero, its vacuum level, so a change of binding energy between faces includes that of their potentials, and spectra wouldn't show it as it stands. Members can differ in their site and coverage, and their own records have the known errors."], "members": [{"member": "bare α-Al₂O₃(0001)", "note": "1s of surface O bonded to 3 Al, and to Zr of the species; the mean of 1 at 0.79 and 2 at 1.07 in r²SCAN; its sort is unchecked against measurements", "r²SCAN": 0.98, "HSE06": 1.04, "PBEsol": 0.94}, {"member": "hydroxylated α-Al₂O₃(0001), with 15.3 bridging OH per nm²", "note": "1s of surface O bonded to H and 2 Al, and to Zr of the species; its sort is unchecked against measurements", "r²SCAN": 1.84, "HSE06": 1.88, "PBEsol": 1.71}], "agreement": {"margin": 0.1, "all methods": {"on_each_member's_sign": {"agree": 2, "disagree": 0}, "on_each_pair's_order": {"agree": 1, "disagree": 0}}, "HSE06 against r²SCAN": {"on_each_member's_sign": {"agree": 2, "disagree": 0}, "on_each_pair's_order": {"agree": 1, "disagree": 0}, "mean_difference": 0.05, "mean_absolute_difference_as_percent_of_the_mean_size": 3.5, "mean_absolute_difference_in_changes_between_members_as_percent_of_their_mean_size": 2.3}, "PBEsol against r²SCAN": {"on_each_member's_sign": {"agree": 2, "disagree": 0}, "on_each_pair's_order": {"agree": 1, "disagree": 0}, "mean_difference": -0.085, "mean_absolute_difference_as_percent_of_the_mean_size": 6.0, "mean_absolute_difference_in_changes_between_members_as_percent_of_their_mean_size": 10.5}}}]}